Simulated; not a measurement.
{"step": "SiCl2F* → SiCl2* + F*", "face": "TaSi₂(10-12)", "about": "Part of a network of reactions for the thermal atomic layer deposition of TaSi2 on itself. The slab was cut from the crystal at rev-vdW-DF2's lattice (a = 4.800, c = 6.586 Å), and is 7.6 Å thick, with its lowest 52% of atoms held and Si outermost. In rev-vdW-DF2 it had the lowest surface energy of 24 endings of 6 low-index faces that aren't polar, each in its smallest cell, at chemical potentials midway between those of the film's equilibria with its two neighbouring solids. In rev-vdW-DF2's tests of this slab with Cl, CO and an adatom, a finer k-mesh than the energies' moved an energy of adsorption by up to 0.009 eV (0.6%), a wider cell (where the site was the same) by 0.01 eV (0.7%), and more held layers by 0.06 eV (3.8%), where the percentages are of those energies' mean size.", "method": "Plane-wave PAW DFT in our DFT code. rev-vdW-DF2 made the structures and vibrations, from starts that learned potentials proposed, and r²SCAN+rVV10, optB88-vdW and RPBE are single points on those structures. optB88-vdW is close kin to rev-vdW-DF2, so their agreement shows little, and RPBE has no dispersion, so it binds large fragments too weakly. A star marks what is adsorbed. Each fragment is alone in its cell on a clean face, where a film that grows is crowded and rough. Energies are electronic, with no zero-point energy unless they say so. The slab is Ta27Si60, with its lowest 45 atoms held, in a cell of 1.53 nm² by 25 Å, with a dipole correction. Its k-mesh is 2×2 shifted for structures and 3×3 shifted for energies, which are extrapolated from a Gaussian smearing of 0.2 eV. Each energy had a search for lower electronic states. rev-vdW-DF2's also tested for a magnet, and the other methods have spin only where it found one. Wavenumbers are with the slab held still, so by the reduced mass the stretch of a bond to one of its atoms is too low, by up to about half where that atom is much the lighter. Reactants and products are each at their lowest found, and apart, from runs that aren't among those timed here. Atoms count as bonded within 1.22 times the sum of their covalent radii plus 0.1 Å, and hollows of different stacking aren't told apart.", "search": "The learned potential PET-MAD began 18 scans and 40 guesses with the bonds half made, and refined the lowest, which it also tried at 24 other places. Another learned potential climbed from 32 copies of the lowest tops. DFT tried 4 of the lowest paths, and a lower one may exist. Moves between sites and conformers are taken to be faster than the step. One calculator jumped between all these structures, which is the likely cause of any warning on its trajectory's energy.", "known_errors": ["Against 15 barriers of small molecules on Ru, Rh, Ir and NiAl, derived from measurements (three are those of functionals that match molecular beams, one of them RPBE), the mean absolute error was 0.41 eV (46% of the mean size) in rev-vdW-DF2, 0.50 (55%) in r²SCAN+rVV10, 0.35 (39%) in optB88-vdW and 0.16 (18%) in RPBE. On average rev-vdW-DF2 put the 7 from the gas 0.56 eV (77%) too low, the 5 splittings on the surface 0.29 eV (31%) too low and the 3 recombinations 0.28 eV (22%) too high. In rev-vdW-DF2, 29 differences between them of over 0.2 eV (0.87 on average) were 58% off, and 86% had the right sign. So rev-vdW-DF2 missed our pass mark (0.2 eV and 25%, with differences under 50% off and 85% right in sign). RPBE met it. Trends between faces are barely tested. No measured case had a halogen, a precursor or a large ligand, or was on Mo or a silicide.", "A random 162 steps were searched again on PET-MAD alone, about three times as hard and from another seed. In rev-vdW-DF2 its top was over 0.1 eV lower (about 14% of a typical barrier) in 24, and that much higher in 11. Only 10 of the lower ones were converged saddles that lead to the products, and those were at most 0.5 eV lower.", "As a test of the program alone, VASP made r²SCAN+rVV10 single points on the same structures for 1099 steps of smaller fragments without spin. Its barriers differed from our DFT code's by a mean 0.004 eV (0.6% of their mean size), and by at most 0.03."], "outcome": "The top is a saddle that was converged on DFT's forces, with a negative curvature along its mode. DFT relaxations from its two sides gave the structures before and after it. Those could stop at 0.05 eV/Å, so either may be a shelf and no true minimum.", "top_above_the_reactants_eV": {"rev-vdW-DF2": 0.25, "r²SCAN+rVV10": 0.24, "optB88-vdW": 0.29, "RPBE": 0.24, "range": "0.05 eV, 20% of their mean size (0.05 eV without RPBE)"}, "reaction_energy_eV": {"rev-vdW-DF2": 0.26, "r²SCAN+rVV10": 0.31, "optB88-vdW": 0.26, "RPBE": 0.17, "range": "0.14 eV, 56% of their mean size (0.05 eV without RPBE)", "signs": "agree"}, "rates": {"about": "By transition-state theory, at kT/h over the highest in free energy of the top and the two sides, with no tunnelling, diffusion or count of equivalent paths. Where two fragments meet, a constant is per site, and is to be multiplied by both coverages. The adsorbate's atoms vibrate harmonically on a rigid slab, with imaginary modes and those under 50 cm⁻¹ raised to that, which understates the entropy of what is loosely bound.", "°C": [200, 300, 400], "forward": {"rev-vdW-DF2_zero_point_change_to_the_top_eV": -0.03, "rev-vdW-DF2_prefactor_over_the_top_at_300_°C_per_s": "2.3e+12", "log10_rate_constant_per_s": {"rev-vdW-DF2": [10.0, 10.4, 10.7], "r²SCAN+rVV10": [10.0, 10.5, 10.8], "optB88-vdW": [9.5, 10.0, 10.4], "RPBE": [10.0, 10.5, 10.8], "range": [0.5, 0.5, 0.4], "range_without_RPBE": [0.5, 0.5, 0.4]}}, "backward": {"rev-vdW-DF2_zero_point_change_to_the_top_eV": -0.01, "rev-vdW-DF2_prefactor_over_the_top_at_300_°C_per_s": "1.3e+12", "log10_rate_constant_per_s": {"rev-vdW-DF2": [12.3, 12.3, 12.3], "r²SCAN+rVV10": [12.9, 12.8, 12.7], "optB88-vdW": [11.9, 12.0, 12.0], "RPBE": [11.4, 11.5, 11.6], "range": [1.5, 1.3, 1.1], "range_without_RPBE": [1.0, 0.8, 0.7]}}}, "in_rev-vdW-DF2": {"apart": {"SiCl2F*": "Si to 1 Ta", "SiCl2*": "Si to 1 Si and 1 Ta", "F*": "F to 1 Si"}, "along_the_path": {"before": {"eV_against_the_top_on_the_structures_mesh": 0.0, "parting_F1–Si2_Å": 1.96, "bonded": "F to 1 Si; Si to 1 Si and 1 Ta"}, "top": {"eV_against_the_top_on_the_structures_mesh": 0.0, "parting_F1–Si2_Å": 2.04, "bonded": "F to 1 Si; Si to 1 Si and 1 Ta"}, "after": {"eV_against_the_top_on_the_structures_mesh": -0.25, "parting_F1–Si2_Å": 3.42, "bonded": "F to 1 Si; Si to 1 Si and 1 Ta"}}, "at_the_top": {"bonds_to_the_slab_Å": {"F1–Si(s)": [1.78], "Si2–Ta(s)": [2.55], "Si2–Si(s)": [2.7]}, "own_bonds_Å": {"F1–Si2": 2.04, "Si2–Cl3": 2.08, "Si2–Cl4": 2.07}, "bader_charge_e": -0.78, "bader_charges_e": {"F1": -0.89, "Si2": 1.56, "Cl3": -0.73, "Cl4": -0.72}, "work_function_eV": {"clean": 4.94, "with_it": 5.12}, "d_band_centre_of_the_bonded_atoms_when_clean_eV": 0.62, "largest_move_of_a_slab_atom_Å": 0.15, "wavenumbers_cm-1": "21 28 64 76 109 126 192 215 253 452 503 519", "structure_Å": "F1 0.00 0.00 1.70; Si2 -1.06 1.74 1.73; Cl3 0.47 2.73 2.74; Cl4 -2.32 1.13 3.25; Si(s) -0.06 0.01 -0.08; Ta(s) -1.64 1.97 -0.75"}}, "notes": ["In r²SCAN+rVV10 the top lies below the reactants or the products, so the barrier is only the rise to the higher of those."], "doubts": ["Some of these results are doubtful; see the notes after them."], "notes_on_the_results": {"doubts": ["On a rigid slab the saddle has no imaginary mode, so its lowest one is left out of the rates.", "The minimum just after the top lies 0.24 eV below the products apart, so the way back from there is that much higher."]}, "run_times": ["a search for a fragment's poses with the learned potential PET-MAD (91 atoms): 405 s on 16 vCPUs (AMD EPYC).", "a search for a step's saddles with the learned potential PET-MAD (91 atoms): 415 s on 16 vCPUs (AMD EPYC).", "rev-vdW-DF2 search for a saddle and its ends in our DFT code, with the learned potential PET-MAD choosing the steps, 2 runs (91 atoms): 681 to 1,153 s each on 16 vCPUs (AMD EPYC).", "rev-vdW-DF2 relaxation of a slab in our DFT code (87 atoms): 36 s on 16 vCPUs (AMD EPYC).", "rev-vdW-DF2 single point on a slab in our DFT code, with a search for lower electronic states, 3 runs (87 to 91 atoms): 24 to 433 s each on 16 vCPUs (AMD EPYC).", "r²SCAN+rVV10 single point on a slab in our DFT code, with a search for lower electronic states, 2 runs (87 to 91 atoms): 135 to 277 s each on 16 vCPUs (AMD EPYC).", "optB88-vdW single point on a slab in our DFT code, with a search for lower electronic states, 2 runs (87 to 91 atoms): 43 to 102 s each on 16 vCPUs (AMD EPYC).", "RPBE single point on a slab in our DFT code, with a search for lower electronic states, 2 runs (87 to 91 atoms): 48 to 84 s each on 16 vCPUs (AMD EPYC).", "searches for saddles and their ends with a learned potential, and not DFT (91 atoms): 20 s on one shared H100.", "rev-vdW-DF2 force constants of an adsorbate by finite differences in our DFT code (91 atoms): 733 s on 16 vCPUs (AMD EPYC)."]}